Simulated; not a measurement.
{"material": "amorphous Al₀.₅Hf₀.₅O₁.₀₇N₀.₄₆ on Si", "family": "amorphous insulators on silicon, germanium and other cubic channels", "design": {"channel": "Si", "host": "Hf", "guest": "Al", "share": 0.5, "nitrogen": 0.3}, "what": "one periodic stack of amorphous Al₀.₅Hf₀.₅O₁.₀₇N₀.₄₆ and Si(001), with two interfaces", "formula": "Al25Hf25N27O63Si88", "method": "A stack is periodic, with two abrupt interfaces on Si(001), and has no native oxide, interlayer, hydrogen or fixed charge. The insulator has just enough extra anions to take the electrons of the faces' cut bonds. The insulator was melted and quenched between the faces by the learned potential PET-MAD, with every mass set to 25 u, under restraints that keep the channel whole, its back bonds free of anions, the anions apart and the film unpolarised. Then r²SCAN relaxed it for up to about eight steps at one k-point, with the channel's inner planes held, and lined up the two sides by the potentials at their atoms. The insulator's edges are medians over 6 cells of the glass alone, which PET-MAD quenched and r²SCAN relaxed. They are from PBE0 with 1/ε∞ of exact exchange, in one snapshot of PET-MAD's zero-point and 300 K vibrations. The channel's edges are HSE06's at r²SCAN's lattice, with the valence edge raised as spin–orbit coupling raises r²SCAN's. The code is our DFT code, but for the channel's lattice and spin–orbit shift and the glass's ε∞, which are VASP's.", "check_against_measurements": {"summary": "This method failed its check, against internal photoemission from one group on 12 channels and photoemission from seven groups on silicon. Between channels, a change in the insulator's conduction edge over the channel's valence edge was 0.68 eV off (root mean square), where 0.5 was allowed and predicting no change gives 0.70. A change of insulator was 0.69 eV off for electrons, against 0.64, and 0.87 for holes, against 0.92. Without silica, both were about twice as far off as predicting no change. Against internal photoemission, the conduction edges of insulators other than silica lay 0.5 eV too low on silicon, on average, and 0.5 eV too high on germanium. Barriers for holes were 0.7 eV too high on average, and Al₂O₃'s and HfO₂'s on silicon 0.9 to 2.3 eV too high. Nine of the alloy channels weren't compared, SiGe among them. The channel's gap, which the barrier for electrons subtracts, is unchecked, as are the density, the permittivity and the bonds.", "properties": {}}, "caveats": ["The potential feels no long-range field, and it sets where the ions near the interface end up, and so the interface's dipole. Melting eight pairs again in r²SCAN moved their mean barriers by up to 0.7 eV, and the standard errors leave that out.", "A stack has a gap if r²SCAN gives it over 0.3 eV at its one k-point. The others are averaged in, and the mean is unsound if they are the majority.", "By our own rule, a cell is partly crystallised if its cations' strongest Bragg peak is over half a perfect crystal's. Glassy ones have 0.15 to 0.4 of it, and some lie between.", "The hybrid's gaps of these glasses can miss those of real films by about 2 eV either way. Silica's is 9.9 eV against a measured 8.9 (Afanas'ev and Stesmans, 2000)."], "against_photoemission": "This very pair wasn't compared. In the check's Al₂Hf₂O₇ on Si, the insulator's conduction edge over the channel's valence edge is 0.76 eV below one group's measured value, and the barrier for holes is 1.77 eV above one group's measured value. Nitrogen moves the valence edge, and this design may miss by another amount.", "this_stack": {"electron_barrier_ev": 0.91, "hole_barrier_ev": 2.747, "r2scan_gap_at_one_k_point_ev": 1.033}, "mean_of_all_stacks": {"electron_barrier_ev": 1.08, "hole_barrier_ev": 2.577, "percent_with_a_gap": 100.0}, "partly_crystallised": false, "strongest_bragg_peak_of_the_cations": 0.25, "mean_atom_of_the_channel_faces": {"bonds_to_insulator_anions": 2.0, "bonds_to_insulator_cations": 0.0, "bonds_along_the_face": 0.0, "share_with_under_four_bonds": 0.0}, "largest_force_left_ev_angstrom": 0.122, "quench_ps": 14.1, "structure_from_learned_potential": {"lattice_angstrom": [[10.88, 0.0, 0.0], [0.0, 10.88, 0.0], [0.0, 0.0, 30.272]], "sites_fractional": [["Si", 0.0448, 0.0004, 0.4554], ["Si", 0.2411, 0.2172, 0.4547], ["Si", 0.0265, 0.5189, 0.4516], ["Si", 0.2607, 0.7172, 0.4475], ["Si", 0.524, 0.0429, 0.4444], ["Si", 0.7394, 0.2316, 0.4553], ["Si", 0.5306, 0.5341, 0.4509], ["Si", 0.7322, 0.734, 0.4587], ["Si", 0.1308, 0.3679, 0.4091], ["Si", 0.3791, 0.1379, 0.4006], ["Si", 0.147, 0.8712, 0.4062], ["Si", 0.3891, 0.6157, 0.3995], ["Si", 0.6406, 0.3817, 0.409], ["Si", 0.8871, 0.1175, 0.4121], ["Si", 0.6387, 0.8836, 0.4082], ["Si", 0.8755, 0.6277, 0.4099], ["Si", 0.0001, 0.2488, 0.3628], ["Si", 0.257, 0.0021, 0.3589], ["Si", 0.0029, 0.7541, 0.3627], ["Si", 0.2496, 0.4938, 0.3598], ["Si", 0.5079, 0.2644, 0.36], ["Si", 0.7604, 0.0048, 0.3616], ["Si", 0.5085, 0.7575, 0.3605], ["Si", 0.7565, 0.5041, 0.361], ["Si", 0.125, 0.125, 0.3145], ["Si", 0.375, 0.375, 0.3145], ["Si", 0.125, 0.625, 0.3145], ["Si", 0.375, 0.875, 0.3145], ["Si", 0.625, 0.125, 0.3145], ["Si", 0.875, 0.375, 0.3145], ["Si", 0.625, 0.625, 0.3145], ["Si", 0.875, 0.875, 0.3145], ["Si", 0.0, 0.0, 0.2695], ["Si", 0.25, 0.25, 0.2695], ["Si", 0.0, 0.5, 0.2695], ["Si", 0.25, 0.75, 0.2695], ["Si", 0.5, 0.0, 0.2695], ["Si", 0.75, 0.25, 0.2695], ["Si", 0.5, 0.5, 0.2695], ["Si", 0.75, 0.75, 0.2695], ["Si", 0.125, 0.375, 0.2246], ["Si", 0.375, 0.125, 0.2246], ["Si", 0.125, 0.875, 0.2246], ["Si", 0.375, 0.625, 0.2246], ["Si", 0.625, 0.375, 0.2246], ["Si", 0.875, 0.125, 0.2246], ["Si", 0.625, 0.875, 0.2246], ["Si", 0.875, 0.625, 0.2246], ["Si", 0.0, 0.25, 0.1797], ["Si", 0.25, 0.0, 0.1797], ["Si", 0.0, 0.75, 0.1797], ["Si", 0.25, 0.5, 0.1797], ["Si", 0.5, 0.25, 0.1797], ["Si", 0.75, 0.0, 0.1797], ["Si", 0.5, 0.75, 0.1797], ["Si", 0.75, 0.5, 0.1797], ["Si", 0.125, 0.125, 0.1348], ["Si", 0.375, 0.375, 0.1348], ["Si", 0.125, 0.625, 0.1348], ["Si", 0.375, 0.875, 0.1348], ["Si", 0.625, 0.125, 0.1348], ["Si", 0.875, 0.375, 0.1348], ["Si", 0.625, 0.625, 0.1348], ["Si", 0.875, 0.875, 0.1348], ["Si", 0.9943, 0.0039, 0.0903], ["Si", 0.2455, 0.2515, 0.09], ["Si", 0.9937, 0.5027, 0.09], ["Si", 0.2541, 0.7434, 0.0915], ["Si", 0.5024, 0.9954, 0.0898], ["Si", 0.7409, 0.2544, 0.09], ["Si", 0.4991, 0.4984, 0.0879], ["Si", 0.7471, 0.7507, 0.087], ["Si", 0.1069, 0.3668, 0.0462], ["Si", 0.3697, 0.1195, 0.0485], ["Si", 0.1178, 0.8645, 0.0517], ["Si", 0.3711, 0.618, 0.0427], ["Si", 0.6091, 0.3645, 0.041], ["Si", 0.8609, 0.1269, 0.0463], ["Si", 0.6165, 0.8681, 0.0401], ["Si", 0.8658, 0.6186, 0.0417], ["Si", 0.9583, 0.2665, 0.9983], ["Si", 0.2563, 0.9737, 0.0098], ["Si", 0.0251, 0.7235, 0.0035], ["Si", 0.2178, 0.5045, 0.0037], ["Si", 0.4938, 0.2133, 0.9952], ["Si", 0.7209, 0.0224, 0.9996], ["Si", 0.4616, 0.7668, 0.9943], ["Si", 0.7512, 0.4735, 0.9978], ["N", 0.0613, 0.3237, 0.7714], ["Al", 0.7143, 0.1206, 0.6577], ["O", 0.6132, 0.7832, 0.6746], ["Hf", 0.7394, 0.3933, 0.6883], ["O", 0.3207, 0.288, 0.5904], ["N", 0.8365, 0.0405, 0.5428], ["Al", 0.901, 0.8902, 0.5358], ["Hf", 0.7957, 0.8122, 0.6463], ["O", 0.209, 0.8822, 0.8153], ["N", 0.4741, 0.7222, 0.9407], ["N", 0.7177, 0.898, 0.8498], ["N", 0.2379, 0.4487, 0.7169], ["N", 0.0352, 0.1001, 0.6155], ["O", 0.525, 0.5496, 0.5754], ["O", 0.8852, 0.3977, 0.8399], ["O", 0.1266, 0.619, 0.9892], ["Al", 0.3974, 0.3408, 0.5366], ["O", 0.7998, 0.1221, 0.8677], ["N", 0.4082, 0.2227, 0.9474], ["Al", 0.6348, 0.4303, 0.5763], ["N", 0.0038, 0.4934, 0.5065], ["Al", 0.5737, 0.6029, 0.9181], ["Hf", 0.4957, 0.83, 0.5065], ["O", 0.6268, 0.5348, 0.714], ["Hf", 0.9832, 0.0021, 0.9469], ["N", 0.2896, 0.8924, 0.7296], ["O", 0.3146, 0.14, 0.6693], ["O", 0.457, 0.5143, 0.8886], ["O", 0.3619, 0.3192, 0.8557], ["O", 0.7466, 0.1734, 0.6045], ["O", 0.8081, 0.3483, 0.7591], ["N", 0.5584, 0.2234, 0.8162], ["O", 0.0845, 0.0803, 0.8167], ["O", 0.0083, 0.8032, 0.9567], ["O", 0.4902, 0.0703, 0.7317], ["Al", 0.9024, 0.7342, 0.7667], ["O", 0.1776, 0.7508, 0.5777], ["Al", 0.8843, 0.4017, 0.5308], ["Hf", 0.155, 0.5967, 0.5335], ["Hf", 0.2617, 0.7192, 0.6906], ["N", 0.0132, 0.1896, 0.9545], ["Hf", 0.176, 0.2538, 0.8273], ["O", 0.2882, 0.9981, 0.5811], ["Al", 0.9384, 0.2136, 0.7437], ["N", 0.3818, 0.5705, 0.6585], ["Hf", 0.2149, 0.2619, 0.7142], ["N", 0.5944, 0.6682, 0.4772], ["O", 0.9185, 0.4641, 0.6711], ["Hf", 0.2214, 0.1388, 0.6112], ["Al", 0.4515, 0.129, 0.7826], ["O", 0.797, 0.2924, 0.5013], ["O", 0.5632, 0.042, 0.6553], ["N", 0.8329, 0.7179, 0.7038], ["N", 0.3292, 0.7152, 0.4989], ["O", 0.1794, 0.0324, 0.9685], ["Hf", 0.3646, 0.8127, 0.7868], ["O", 0.4451, 0.7827, 0.8518], ["O", 0.6318, 0.2425, 0.6862], ["Al", 0.7196, 0.0077, 0.8993], ["Al", 0.1733, 0.9777, 0.8629], ["Al", 0.4203, 0.5922, 0.5313], ["N", 0.7948, 0.9841, 0.9521], ["N", 0.3728, 0.8186, 0.647], ["O", 0.7429, 0.7042, 0.7827], ["Al", 0.0572, 0.6994, 0.6128], ["O", 0.9729, 0.8871, 0.7685], ["O", 0.6137, 0.1237, 0.986], ["Hf", 0.1638, 0.5202, 0.7695], ["Hf", 0.135, 0.9773, 0.7584], ["O", 0.1407, 0.6243, 0.4618], ["Al", 0.7916, 0.6708, 0.5596], ["Al", 0.7585, 0.7394, 0.8392], ["Hf", 0.5123, 0.4084, 0.8341], ["O", 0.3134, 0.2578, 0.4983], ["O", 0.9235, 0.7584, 0.8357], ["N", 0.6924, 0.524, 0.9501], ["Al", 0.0045, 0.4013, 0.6246], ["O", 0.2822, 0.663, 0.7585], ["Hf", 0.0536, 0.7475, 0.8922], ["O", 0.7966, 0.7683, 0.5098], ["Al", 0.9031, 0.15, 0.5821], ["Hf", 0.4308, 0.4787, 0.7185], ["Hf", 0.7504, 0.2496, 0.8229], ["Hf", 0.2617, 0.4541, 0.6178], ["Al", 0.3057, 0.8447, 0.5905], ["O", 0.4649, 0.5019, 0.7828], ["N", 0.2568, 0.115, 0.8812], ["O", 0.6819, 0.4343, 0.631], ["N", 0.626, 0.1323, 0.4739], ["Hf", 0.2705, 0.4666, 0.892], ["O", 0.9569, 0.5963, 0.9045], ["O", 0.8624, 0.2134, 0.6878], ["N", 0.0678, 0.1137, 0.7176], ["O", 0.3579, 0.8768, 0.9918], ["O", 0.5825, 0.9493, 0.5456], ["N", 0.0888, 0.5321, 0.6], ["Hf", 0.4745, 0.9103, 0.6948], ["O", 0.1392, 0.3224, 0.6482], ["O", 0.5543, 0.0167, 0.8964], ["Al", 0.4817, 0.1706, 0.6847], ["O", 0.2027, 0.4571, 0.8281], ["O", 0.2484, 0.4258, 0.9581], ["Hf", 0.5099, 0.6847, 0.6243], ["N", 0.2963, 0.4924, 0.5516], ["O", 0.6732, 0.3802, 0.8664], ["O", 0.695, 0.6274, 0.8738], ["N", 0.0077, 0.9475, 0.8838], ["O", 0.5222, 0.7866, 0.748], ["O", 0.2238, 0.6429, 0.8908], ["O", 0.29, 0.1813, 0.7765], ["O", 0.8546, 0.1242, 0.7846], ["O", 0.556, 0.3003, 0.5545], ["Hf", 0.6632, 0.1088, 0.5427], ["O", 0.1381, 0.1136, 0.4699], ["Hf", 0.9, 0.9792, 0.8272], ["Al", 0.9627, 0.6069, 0.6974], ["O", 0.6857, 0.7203, 0.6002], ["O", 0.4231, 0.9652, 0.4747], ["Al", 0.9288, 0.4315, 0.7851], ["O", 0.8245, 0.9903, 0.6647], ["N", 0.0854, 0.7042, 0.673], ["O", 0.448, 0.9892, 0.8133], ["O", 0.9346, 0.3187, 0.5795], ["O", 0.1419, 0.324, 0.8906], ["O", 0.4174, 0.3013, 0.7122], ["Al", 0.9665, 0.0889, 0.6688], ["Al", 0.3491, 0.7571, 0.9001], ["Al", 0.5473, 0.9125, 0.8501], ["N", 0.9832, 0.5812, 0.7606], ["N", 0.914, 0.7695, 0.5886], ["O", 0.8643, 0.3777, 0.9795], ["Al", 0.6649, 0.696, 0.7282], ["O", 0.2246, 0.86, 0.9011], ["O", 0.4353, 0.7575, 0.5678], ["Hf", 0.8121, 0.4904, 0.8972], ["Hf", 0.4354, 0.1594, 0.8857], ["Hf", 0.2016, 0.2104, 0.9396], ["O", 0.4671, 0.4683, 0.4945], ["O", 0.0157, 0.9073, 0.4962], ["O", 0.77, 0.5085, 0.5515]]}, "structure_after_r2scan": {"lattice_angstrom": [[10.88, 0.0, 0.0], [0.0, 10.88, 0.0], [0.0, 0.0, 30.272]], "sites_fractional": [["Si", 0.0441, 0.0043, 0.4528], ["Si", 0.2417, 0.2203, 0.4521], ["Si", 0.0278, 0.5217, 0.4498], ["Si", 0.2601, 0.7195, 0.4453], ["Si", 0.5248, 0.0445, 0.4436], ["Si", 0.7405, 0.234, 0.4534], ["Si", 0.5305, 0.5347, 0.4495], ["Si", 0.7323, 0.7349, 0.4569], ["Si", 0.131, 0.37, 0.408], ["Si", 0.3804, 0.1381, 0.3994], ["Si", 0.1471, 0.8733, 0.405], ["Si", 0.3888, 0.6155, 0.3985], ["Si", 0.6407, 0.3833, 0.4083], ["Si", 0.8866, 0.1191, 0.411], ["Si", 0.6387, 0.8834, 0.4081], ["Si", 0.876, 0.6289, 0.4087], ["Si", 0.0007, 0.2492, 0.3619], ["Si", 0.2576, 0.003, 0.358], ["Si", 0.0041, 0.755, 0.3618], ["Si", 0.2497, 0.4945, 0.3589], ["Si", 0.5088, 0.2652, 0.3593], ["Si", 0.7595, 0.0056, 0.361], ["Si", 0.509, 0.7579, 0.36], ["Si", 0.7567, 0.5049, 0.3601], ["Si", 0.125, 0.125, 0.3145], ["Si", 0.375, 0.375, 0.3145], ["Si", 0.125, 0.625, 0.3145], ["Si", 0.375, 0.875, 0.3145], ["Si", 0.625, 0.125, 0.3145], ["Si", 0.875, 0.375, 0.3145], ["Si", 0.625, 0.625, 0.3145], ["Si", 0.875, 0.875, 0.3145], ["Si", 0.0, 0.0, 0.2695], ["Si", 0.25, 0.25, 0.2695], ["Si", 0.0, 0.5, 0.2695], ["Si", 0.25, 0.75, 0.2695], ["Si", 0.5, 0.0, 0.2695], ["Si", 0.75, 0.25, 0.2695], ["Si", 0.5, 0.5, 0.2695], ["Si", 0.75, 0.75, 0.2695], ["Si", 0.125, 0.375, 0.2246], ["Si", 0.375, 0.125, 0.2246], ["Si", 0.125, 0.875, 0.2246], ["Si", 0.375, 0.625, 0.2246], ["Si", 0.625, 0.375, 0.2246], ["Si", 0.875, 0.125, 0.2246], ["Si", 0.625, 0.875, 0.2246], ["Si", 0.875, 0.625, 0.2246], ["Si", 0.0, 0.25, 0.1797], ["Si", 0.25, 0.0, 0.1797], ["Si", 0.0, 0.75, 0.1797], ["Si", 0.25, 0.5, 0.1797], ["Si", 0.5, 0.25, 0.1797], ["Si", 0.75, 0.0, 0.1797], ["Si", 0.5, 0.75, 0.1797], ["Si", 0.75, 0.5, 0.1797], ["Si", 0.125, 0.125, 0.1348], ["Si", 0.375, 0.375, 0.1348], ["Si", 0.125, 0.625, 0.1348], ["Si", 0.375, 0.875, 0.1348], ["Si", 0.625, 0.125, 0.1348], ["Si", 0.875, 0.375, 0.1348], ["Si", 0.625, 0.625, 0.1348], ["Si", 0.875, 0.875, 0.1348], ["Si", 0.9934, 0.0055, 0.0895], ["Si", 0.2436, 0.2529, 0.0894], ["Si", 0.9936, 0.5035, 0.0896], ["Si", 0.2529, 0.7445, 0.0909], ["Si", 0.501, 0.9963, 0.0896], ["Si", 0.74, 0.255, 0.0897], ["Si", 0.498, 0.5002, 0.0873], ["Si", 0.7461, 0.752, 0.0866], ["Si", 0.1053, 0.3687, 0.044], ["Si", 0.3675, 0.1202, 0.0482], ["Si", 0.1175, 0.8668, 0.0504], ["Si", 0.3702, 0.6214, 0.041], ["Si", 0.6093, 0.366, 0.04], ["Si", 0.8602, 0.1302, 0.0444], ["Si", 0.6152, 0.8706, 0.0389], ["Si", 0.8665, 0.6209, 0.0411], ["Si", 0.9543, 0.2717, 0.9948], ["Si", 0.2547, 0.9764, 0.008], ["Si", 0.0253, 0.7256, 0.0021], ["Si", 0.216, 0.5084, 0.0022], ["Si", 0.4929, 0.2133, 0.9953], ["Si", 0.7191, 0.0247, 0.9982], ["Si", 0.4592, 0.772, 0.9924], ["Si", 0.7497, 0.4792, 0.9972], ["N", 0.0631, 0.3291, 0.7705], ["Al", 0.7194, 0.1275, 0.6566], ["O", 0.6162, 0.7932, 0.6721], ["Hf", 0.7401, 0.4013, 0.6866], ["O", 0.3218, 0.2927, 0.5876], ["N", 0.8381, 0.0451, 0.5403], ["Al", 0.9014, 0.8936, 0.5336], ["Hf", 0.7974, 0.8169, 0.6445], ["O", 0.2076, 0.8816, 0.8133], ["N", 0.4737, 0.7281, 0.9385], ["N", 0.7163, 0.8965, 0.8487], ["N", 0.2361, 0.4502, 0.7153], ["N", 0.0381, 0.1039, 0.6133], ["O", 0.5257, 0.553, 0.5744], ["O", 0.878, 0.4066, 0.8374], ["O", 0.1252, 0.6216, 0.9854], ["Al", 0.3981, 0.346, 0.534], ["O", 0.7985, 0.119, 0.8655], ["N", 0.4045, 0.2253, 0.9478], ["Al", 0.6358, 0.4337, 0.5742], ["N", 0.0058, 0.4961, 0.5046], ["Al", 0.5747, 0.6085, 0.9167], ["Hf", 0.4942, 0.8339, 0.5033], ["O", 0.6241, 0.5432, 0.7098], ["Hf", 0.9821, 0.0053, 0.9454], ["N", 0.2888, 0.8962, 0.7279], ["O", 0.3182, 0.1426, 0.6673], ["O", 0.4582, 0.5192, 0.8876], ["O", 0.3684, 0.3219, 0.8558], ["O", 0.7495, 0.1764, 0.6027], ["O", 0.812, 0.3516, 0.756], ["N", 0.5655, 0.229, 0.8131], ["O", 0.0899, 0.0826, 0.815], ["O", 0.006, 0.8054, 0.955], ["O", 0.4902, 0.0792, 0.7296], ["Al", 0.9012, 0.7371, 0.7656], ["O", 0.1798, 0.7563, 0.5762], ["Al", 0.8854, 0.4049, 0.5289], ["Hf", 0.1554, 0.6003, 0.5319], ["Hf", 0.2617, 0.7284, 0.6881], ["N", 0.0097, 0.1945, 0.9509], ["Hf", 0.1809, 0.2573, 0.826], ["O", 0.2909, 0.0039, 0.5789], ["Al", 0.9398, 0.2188, 0.7424], ["N", 0.3797, 0.5785, 0.6567], ["Hf", 0.2195, 0.2645, 0.7128], ["N", 0.5947, 0.6682, 0.4742], ["O", 0.92, 0.4692, 0.6685], ["Hf", 0.2241, 0.1438, 0.6093], ["Al", 0.4561, 0.1341, 0.7814], ["O", 0.7994, 0.2957, 0.4989], ["O", 0.5669, 0.0494, 0.6536], ["N", 0.8331, 0.7205, 0.7012], ["N", 0.3309, 0.7209, 0.4962], ["O", 0.1757, 0.039, 0.9674], ["Hf", 0.3649, 0.8155, 0.7846], ["O", 0.4424, 0.7865, 0.8496], ["O", 0.6366, 0.2482, 0.685], ["Al", 0.7169, 0.0072, 0.8982], ["Al", 0.1726, 0.9811, 0.8612], ["Al", 0.4221, 0.5986, 0.5304], ["N", 0.7943, 0.9868, 0.9505], ["N", 0.3751, 0.8258, 0.6447], ["O", 0.7417, 0.7092, 0.7802], ["Al", 0.0586, 0.7044, 0.6106], ["O", 0.9694, 0.8901, 0.7658], ["O", 0.6117, 0.1247, 0.9831], ["Hf", 0.1629, 0.5223, 0.7678], ["Hf", 0.1314, 0.9788, 0.7571], ["O", 0.1402, 0.6283, 0.4598], ["Al", 0.7931, 0.6733, 0.5579], ["Al", 0.7566, 0.7365, 0.8379], ["Hf", 0.5207, 0.4103, 0.8351], ["O", 0.3141, 0.2629, 0.4956], ["O", 0.9218, 0.7602, 0.8331], ["N", 0.6914, 0.5346, 0.95], ["Al", 0.0068, 0.4045, 0.6225], ["O", 0.292, 0.6595, 0.754], ["Hf", 0.0523, 0.7502, 0.8911], ["O", 0.7974, 0.7698, 0.5077], ["Al", 0.9049, 0.1535, 0.5802], ["Hf", 0.4263, 0.4894, 0.7185], ["Hf", 0.7537, 0.2515, 0.8222], ["Hf", 0.2636, 0.4588, 0.616], ["Al", 0.3086, 0.8502, 0.588], ["O", 0.477, 0.4996, 0.7822], ["N", 0.2552, 0.1201, 0.8801], ["O", 0.6854, 0.4354, 0.6285], ["N", 0.627, 0.1357, 0.4721], ["Hf", 0.2733, 0.4715, 0.8901], ["O", 0.9554, 0.5982, 0.9015], ["O", 0.8655, 0.2165, 0.6857], ["N", 0.0711, 0.1188, 0.7163], ["O", 0.3561, 0.8824, 0.9876], ["O", 0.5852, 0.9519, 0.5427], ["N", 0.0909, 0.5368, 0.5978], ["Hf", 0.4758, 0.9194, 0.6925], ["O", 0.142, 0.3261, 0.6455], ["O", 0.5527, 0.0199, 0.8939], ["Al", 0.4858, 0.1791, 0.6828], ["O", 0.2134, 0.4602, 0.8252], ["O", 0.247, 0.4295, 0.956], ["Hf", 0.5118, 0.6896, 0.6229], ["N", 0.2973, 0.4982, 0.5501], ["O", 0.6754, 0.3698, 0.8705], ["O", 0.6939, 0.6208, 0.871], ["N", 0.0062, 0.9506, 0.8819], ["O", 0.5217, 0.7911, 0.7447], ["O", 0.2225, 0.6462, 0.8879], ["O", 0.2975, 0.1931, 0.7751], ["O", 0.8582, 0.1276, 0.7834], ["O", 0.5567, 0.3043, 0.5521], ["Hf", 0.664, 0.111, 0.5412], ["O", 0.1365, 0.1185, 0.467], ["Hf", 0.8957, 0.9798, 0.8264], ["Al", 0.9637, 0.6113, 0.6954], ["O", 0.6886, 0.72, 0.5992], ["O", 0.4207, 0.9733, 0.4745], ["Al", 0.9286, 0.4362, 0.7836], ["O", 0.8281, 0.9943, 0.6624], ["N", 0.0863, 0.7096, 0.6708], ["O", 0.4503, 0.9898, 0.8095], ["O", 0.9369, 0.3224, 0.5774], ["O", 0.1434, 0.3298, 0.888], ["O", 0.4197, 0.314, 0.7061], ["Al", 0.9703, 0.0941, 0.6671], ["Al", 0.3475, 0.7611, 0.8986], ["Al", 0.5461, 0.9152, 0.8482], ["N", 0.9834, 0.5855, 0.7581], ["N", 0.9152, 0.7729, 0.5862], ["O", 0.8606, 0.384, 0.9739], ["Al", 0.6649, 0.7017, 0.7257], ["O", 0.2227, 0.8635, 0.8992], ["O", 0.4374, 0.7606, 0.5656], ["Hf", 0.8135, 0.4858, 0.8995], ["Hf", 0.433, 0.1629, 0.8873], ["Hf", 0.1971, 0.2199, 0.9393], ["O", 0.4652, 0.4722, 0.4933], ["O", 0.0152, 0.911, 0.4936], ["O", 0.7704, 0.5118, 0.549]]}, "definitions": "The barrier for holes is the channel's valence edge less the insulator's, and that for electrons is the insulator's conduction edge less the channel's. By our own rule, the glass's valence edge passes over one filled level for every 20 anions, which in oxides usually puts it 0.2 to 0.7 eV under the highest, and with nitrogen can put it further. Its conduction edge passes over up to as many empty levels that are spread over fewer than ten atoms.", "run_times": ["r²SCAN and HSE06 on the channel's crystal in our DFT code (8 atoms): 26 s on 16 vCPUs (Intel Xeon).", "melt, quench and vibrations of the glass with PET-MAD, 6 runs (111 atoms): 2,237 to 5,123 s each on 4 vCPUs (AMD EPYC).", "r²SCAN relaxation of the glass in our DFT code, 6 runs (111 atoms): 168 to 415 s each on 16 vCPUs (AMD EPYC, Intel Xeon).", "levels of the glass in our DFT code, once with HSE06 and twice with dielectric-dependent PBE0, 6 runs (111 atoms): 306 to 1,129 s each on 16 vCPUs (AMD EPYC, Intel Xeon).", "melt and quench of the insulator on the channel with PET-MAD, 10 runs (228 atoms): 511 to 2,838 s each on 16 vCPUs (AMD EPYC, Intel Xeon).", "r²SCAN relaxation of the stack in our DFT code, 10 runs (228 atoms): 135 to 395 s each on 16 vCPUs (AMD EPYC, Intel Xeon)."]}